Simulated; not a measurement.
{"formula": "ZnSnSi2O6", "space_group": "C2/c", "property": "electric field gradients and quadrupole couplings", "method": {"name": "r²SCAN", "program": "dft", "known_error": "In our tests on 74 crystals, 83 quadrupole couplings of various elements lay typically 10% from the measured ones, and within 25% four times in five, though small ones can be far off."}, "notes": ["The gradients are for atoms at rest. Vzz is the tensor's principal value of largest size. A coupling is the size of eQVzz/h, for the isotope's tabulated quadrupole moment Q (Stone, IAEA, INDC(NDS)-0833, 2021). A site's number counts its element's sites in the structure's order.", "Spin–orbit coupling is left out, which can move the gradients at and beside Sn. In our tests it moved some heavy elements' by next to nothing, and Bi's in Bi₂Se₃ by over half.", "The remaining notes are on the crystal's structure and ground state.", "The gap in r²SCAN is typically 20 to 30% too narrow, by our tests."], "structure": {"cell": {"a": 10.816, "b": 9.629, "c": 5.438, "beta": 110.21}, "sites": [["Zn", "4e", 0, 0.2132, 0.25], ["Sn", "4e", 0, 0.6498, 0.25], ["Si", "8f", 0.2285, 0.0944, 0.7193], ["O", "8f", 0.0905, 0.1812, 0.6179], ["O", "8f", 0.1441, 0.3071, 0.1671], ["O", "8f", 0.2278, 0.0084, 0.4586]], "relaxed_in": "r²SCAN", "starting_structure": "a calculated one from the Alexandria database"}, "values": {"sites": {"Zn": {"Vzz_1e21_V_per_m2": 11.5, "asymmetry": 0.49, "Vzz_axis": "along b", "isotope": "67Zn", "quadrupole_coupling_size_MHz": 33.9, "highest_NQR_line_MHz": 9.74}, "Sn": {"Vzz_1e21_V_per_m2": -22.3, "asymmetry": 0.46}, "Si": {"Vzz_1e21_V_per_m2": -2.41, "asymmetry": 0.26}, "O1": {"Vzz_1e21_V_per_m2": -7.02, "asymmetry": 0.7, "isotope": "17O", "quadrupole_coupling_size_MHz": 4.34, "highest_NQR_line_MHz": 1.21}, "O2": {"Vzz_1e21_V_per_m2": 6.31, "asymmetry": 0.54, "isotope": "17O", "quadrupole_coupling_size_MHz": 3.9, "highest_NQR_line_MHz": 1.11}, "O3": {"Vzz_1e21_V_per_m2": 10.3, "asymmetry": 0.05, "isotope": "17O", "quadrupole_coupling_size_MHz": 6.39, "highest_NQR_line_MHz": 1.92}}}, "ground_state": {"method": "r²SCAN", "program": "dft", "energy_above_hull_meV_per_atom": 86, "magnetic_order": "none"}, "run_times": {"this_property": ["r²SCAN single point with electric field gradients (20 atoms, 144 k-points): 5 s on 16 vCPUs (AMD EPYC)."]}}